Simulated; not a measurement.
{"formula": "Tl3Mg2NiF9", "space_group": "P-3m1", "property": "orbital make-up of the electronic states", "method": {"name": "r²SCAN+U (U = 2.4 eV on Ni), with Löwdin's projections of the states", "program": "our DFT code", "known_error": "In our tests on eleven compounds of Cr to Ni, VASP's U, which acts on other orbitals than our DFT code's, gave the d states 1 to 9 points more of the valence edge, in one made the lowest empty state another band's, and moved the d states' centre up by up to 0.4 eV and the anion's p down by up to 0.6 in the five where those were compared, while another choice of orbitals often changes a share by 10 to 60% of itself."}, "notes": ["Our DFT code projects the states on free atoms' orbitals, made orthogonal by Löwdin's method, and our own script averages over energy, so counts and shares are approximate.", "A shell's centre is the mean energy of the middle 80% of its filled states, over all its element's atoms, and its marks are the means around their 10% and 90% points. Its count includes its share of the bonds, so a formally empty shell has one too.", "What a shell has below the lowest energy that is counted, as in the 2s bands of N, O and F, is left out, so its count can be short.", "Energies are from the valence-band top, and states are counted down to −12 eV, or −17 for Tl 6s. A shell may have gaps between its marks, so its centre is a mean and needn't be a level. Weight in a distant band can pull a mark far out, and the centre too.", "The U lowers the filled states of the shell that it acts on and raises the empty ones, so these figures depend on its size.", "The shares of the highest filled and the lowest empty state are means over any states that are degenerate with them. Those within 0.3 eV can differ, since a flatter band nearby can outweigh that state.", "The rest of the states lies in shells that aren't named, such as most elements' outer s, or in no orbital, as between the atoms. Most metals' empty p shells aren't projected on, so their neighbours' counts and shares take in part of that weight.", "These states are calculated without spin–orbit coupling, which would split Tl 6p.", "The remaining notes are on the crystal's structure and ground state.", "In our tests on five chlorides and bromides, the gap in r²SCAN with a U was up to 1.5 eV too narrow. We have tested no fluoride, whose gap may be several eV too narrow.", "r²SCAN+U can choose the wrong magnetic order, or give one to a crystal that really has none."], "caution": "The crystal's structure or ground state is in some doubt; see the notes after the results.", "values": {"filled_shells": {"Tl 6s": {"electrons_per_atom": 1.9, "centre_eV": -1.92, "lower_mark_eV": -5.1, "upper_mark_eV": -0.1}, "Tl 6p": {"electrons_per_atom": 0.5, "centre_eV": -3.72, "lower_mark_eV": -4.9, "upper_mark_eV": -1.7}, "Ni 3d": {"electrons_per_atom": 8.1, "centre_eV": -2.71, "lower_mark_eV": -5.5, "upper_mark_eV": -1.4}, "F 2p": {"electrons_per_atom": 5.7, "centre_eV": -3.37, "lower_mark_eV": -5.0, "upper_mark_eV": -1.9}}, "shares_within_0.3_eV_of_the_valence_band_top_percent": {"Tl 6s": 59, "F 2p": 39, "Ni 3d": 1, "Tl 6p": 1, "the rest": 1}, "shares_within_0.3_eV_of_the_conduction_band_bottom_percent": {"Ni 3d": 88, "F 2p": 7, "Tl 6p": 2, "the rest": 3}, "shares_of_the_highest_filled_state_percent": {"Tl 6s": 63, "F 2p": 35, "Ni 3d": 1, "the rest": 1}, "shares_of_the_lowest_empty_state_percent": {"Ni 3d": 77, "Tl 6p": 11, "F 2p": 5, "the rest": 6}}, "structure": {"cell": {"a": 5.774, "c": 7.074}, "sites": [["Tl", "1a", 0, 0, 0], ["Tl", "2d", "1/3", "2/3", 0.3369], ["Mg", "2d", "1/3", "2/3", 0.8362], ["Ni", "1b", 0, 0, 0.5], ["F", "3e", 0.5, 0, 0], ["F", "6i", 0.1674, 0.8326, 0.6679]], "relaxed_in": "r²SCAN+U (U = 2.4 eV on Ni)", "starting_structure": "a calculated one from the Alexandria database"}, "ground_state": {"method": "r²SCAN+U", "program": "our DFT code", "energy_above_hull_meV_per_atom": 2, "magnetic_order": "antiferromagnetic", "kind_of_order_is_decided_in_this_method": false}, "notes_on_the_results": {"notes": ["The remaining notes are on the crystal's structure and ground state.", "The magnetic order is undecided, since the lowest states are too close to rank with confidence.", "The gap depends on the order: in r²SCAN+U and on the same k-points, another state, with a net moment of 2.0 μB per formula unit, has a gap that is 0.12 eV narrower."]}, "run_times": {"this_property": ["Our DFT code, r²SCAN+U single point with density of states (30 atoms, 5×5×5 k-mesh, 11×11×11 k-mesh for the density of states, spin-polarised): 5.7 min on 16 vCPUs (Intel Xeon)."]}}